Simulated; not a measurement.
{"formula": "Ba2B6O9(OH)4", "space_group": "P2_1", "property": "an insulator's optical gap, which is its quasiparticle gap less the exciton's binding", "method": {"name": "G₀W₀ with the Bethe–Salpeter equation, starting from the crystal as relaxed in r²SCAN", "program": "dft", "as_run": ["Optical gap by G₀W₀ and the Bethe–Salpeter equation, in the DFT code, from r²SCAN's states on its structure from r²SCAN. Spin–orbit coupling, phonons and the ions' screening are left out."], "by_quantity": ["optical gap: G₀W₀ and the Bethe–Salpeter equation, for the lowest exciton, which may be dark or indirect"], "in_general": "The lowest singlet exciton's binding energy is taken off G₀W₀'s gap from r²SCAN, which copper can make 1 eV too low. Spin–orbit coupling, phonons and the ions' screening are left out. The result missed 45 measured optical gaps above 3 eV by 0.4 eV on average, against HSE06's 0.8. It was 0.3 eV too high in d⁰ and f⁰ oxides under 5 eV, probably partly because our basis is incomplete, and averaged 0.3 too low above 5 eV. The DFT code calculates the quasiparticle levels and solves the equation. Our own scripts extrapolate both in k-points and basis, subtract the binding from the gap, and use the Wannier–Mott formula for an exciton that is too wide.", "caveats": ["No parameter was fitted to measurement, but r²SCAN is G₀W₀'s usual start here because it came nearest to measured gaps in tests, which may have included this crystal."]}, "notes": ["Optical gap by G₀W₀ and the Bethe–Salpeter equation, in the DFT code, from r²SCAN's states on its structure from r²SCAN. Spin–orbit coupling, phonons and the ions' screening are left out."], "caution": "Some of these results are doubtful; see the notes after them.", "values": {"optical_gap_by_G₀W₀_and_the_Bethe–Salpeter_equation_in_eV": 7.72, "energy_of_the_lowest_direct_exciton_by_G₀W₀_and_the_Bethe–Salpeter_equation_in_eV": 7.72, "excess_of_the_least_direct_gap_over_the_band_gap_by_G₀W₀_before_the_exciton_in_eV": 0, "binding_energy_of_the_exciton_that_the_optical_gap_counts_in_eV": 0.97, "band_gap_by_G₀W₀_before_the_exciton_in_eV": 8.69, "is_found_to_have_a_dark_or_weak_lowest_exciton_with_no_bright_line_within_0.4_eV_(counted_as_no_if_its_brightness_isn't_calculated)": true}, "structure": {"cell": {"a": 6.837, "b": 8.721, "c": 8.474, "beta": 100.68}, "sites": [["Ba", "2a", 0.1952, 0, 0.2822], ["Ba", "2a", 0.2458, 0.1397, 0.7638], ["H", "2a", 0.184, 0.8017, 0.6051], ["H", "2a", 0.3228, 0.5477, 0.7381], ["H", "2a", 0.3789, 0.8387, 0.0062], ["H", "2a", 0.4416, 0.2692, 0.2095], ["B", "2a", 0.0721, 0.3544, 0.0574], ["B", "2a", 0.0955, 0.3638, 0.3667], ["B", "2a", 0.1403, 0.6344, 0.0527], ["B", "2a", 0.355, 0.5699, 0.4089], ["B", "2a", 0.367, 0.463, 0.9636], ["B", "2a", 0.4577, 0.2935, 0.4526], ["O", "2a", 0.0083, 0.5158, 0.0344], ["O", "2a", 0.0375, 0.2944, 0.2075], ["O", "2a", 0.063, 0.7747, 0.0794], ["O", "2a", 0.0823, 0.8736, 0.5573], ["O", "2a", 0.162, 0.5273, 0.3614], ["O", "2a", 0.2507, 0.2705, 0.4657], ["O", "2a", 0.2669, 0.465, 0.7924], ["O", "2a", 0.2802, 0.337, 0.039], ["O", "2a", 0.3351, 0.6137, 0.0411], ["O", "2a", 0.4087, 0.7232, 0.4078], ["O", "2a", 0.4171, 0.9459, 0.0173], ["O", "2a", 0.4879, 0.721, 0.6908], ["O", "2a", 0.4973, 0.962, 0.5481]], "relaxed_in": "r²SCAN", "starting_structure": "a measured one from the Crystallography Open Database"}, "notes_on_the_results": {"notes": ["Band gap by G₀W₀: 8.69 eV, direct, at Γ. Other k-points, in another valley or along a flat band, lie so near an edge in energy that whether the gap is direct is too close to tell. Taken at face value, the valence band is 0.02 eV lower at the zone-boundary point k = (0, 0, 0.5) than at Γ. Here k is in the reciprocal axes of the conventional cell.", "On r²SCAN's bands, all moved by one shift, the equation binds the lowest singlet exciton by 1.01 eV below the least direct gap, with an electronic permittivity of 2.56 in the random-phase approximation, after numerical corrections to the 0.98 and 0.94 eV that meshes of 12 and 36 k-points give. On G₀W₀'s own levels, by a run on a coarse mesh, that becomes 0.97 eV.", "The lowest singlet is weak, with an oscillator strength of about 0.03 per nm³, under the 0.1 that counts as bright. It sets the optical gap all the same, since it can still absorb a little, by itself or with a phonon. Where the first bright line lies isn't settled.", "Optical gap: 7.72 eV, with a numerical error of about 0.12 eV."], "on_the_method": {"uncertainty_of_the_calculation": {"optical gap": "0.12 eV"}}}, "run_times": {"this_calculation": ["G₀W₀@r²SCAN quasiparticle energies with their ground state, 2 runs (50 atoms): 52 s (2 k-points, 2,510 bands, 165 eV screening cutoff) and 2.0 min (8 k-points, 1,247 bands, 100 eV screening cutoff) on 16 vCPUs.", "G₀W₀@r²SCAN quasiparticle energies with their ground state, 2 runs (50 atoms): 2.1 min (16 k-points, 1,247 bands, 100 eV screening cutoff) and 3.1 min (2 k-points, 4,847 bands, 260 eV screening cutoff) on 60 vCPUs.", "G₀W₀@r²SCAN quasiparticle energies with their ground state, 2 runs (50 atoms, 2 k-points): 1.7 min (1,247 bands, 100 eV screening cutoff) and 4.0 min (1,333 bands, 105 eV screening cutoff) on 4 vCPUs (Intel Xeon).", "r²SCAN single point with band energies, 3 runs (50 atoms): from 17 s (24 k-points, bands at 4 k-points) to 54 s (90 k-points, bands at 11 k-points) on 16 vCPUs, summing to 1.8 min.", "r²SCAN DFPT permittivity and Born charges with their ground state (50 atoms, 24 k-points): 1.9 min on 16 vCPUs (AMD EPYC).", "BSE@r²SCAN singlet and triplet excitons with their ground state and RPA screening, 4 runs (50 atoms): from 2.1 min (12 k-points, 28 valence and 11 conduction bands, 399 empty bands in the screening, 50 eV screening cutoff) to 20 min (12 k-points, 56 valence and 33 conduction bands, 1,301 empty bands in the screening, 110 eV screening cutoff) on 16 vCPUs, summing to 30 min.", "BSE@G₀W₀@r²SCAN singlet exciton with its quasiparticle energies and ground state (50 atoms, 12 k-points, 28 valence and 11 conduction bands, 1,127 empty bands in the screening, 100 eV screening cutoff): 16 min on 16 vCPUs (AMD EPYC).", "Together these used 19 vCPU-hours."]}}